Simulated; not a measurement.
{"formula": "La2CoCu3Ge4", "space_group": "P-4m2", "property": "magnetic ground state among collinear orders", "method": {"name": "r²SCAN", "program": "dft", "known_error": "On metals of V to Ni other than oxides and halides in our tests, it told rightly whether a magnet has a net moment or is an antiferromagnet in 82 of 96, made strong magnets' net moments 14% too large on average, and gave moments to 13 of 22 that have no magnetic order. Its competing phases and elements may have used any of our builds. Put on one zero, their energies agreed within 0.13 meV per atom in nine of ten, but about one magnetic run in fifty ended in another state."}, "notes": ["The moments are spins alone, and a site's is that within a sphere whose radius is about 0.4 of its atom's shortest bond.", "r²SCAN puts the magnetic metals Cr, Fe and Co too low in energy beside many of their compounds, so one that has been made can seem unstable, most of all where that element is among its competing phases.", "Plain r²SCAN's moments in the antiferromagnetic metals that we tested were about right where the measured ones are large, but 1 to 2 μB too high where those are about 2 μB or less. Plain r²SCAN also gives moments, small or large, to many metals that have no magnetic order."], "caution": "Some of these results are doubtful; see the notes after them.", "structure": {"cell": {"a": 4.232, "c": 10.054}, "sites": [["La", "2g", 0, 0.5, 0.2468], ["Co", "1a", 0, 0, 0], ["Cu", "1b", 0.5, 0.5, 0], ["Cu", "2g", 0, 0.5, 0.6278], ["Ge", "1c", 0.5, 0.5, 0.5], ["Ge", "1d", 0, 0, 0.5], ["Ge", "2g", 0, 0.5, 0.8729]], "relaxed_in": "r²SCAN", "starting_structure": "a calculated one from the Alexandria database"}, "values": {"magnetic_order": "antiferromagnetic", "kind_of_order_is_decided_in_this_method": true, "net_moment_μB_per_formula_unit": 0.0, "site_moments_μB": {"Co": [1.73, -1.73]}, "list_of_orders": [{"order": "spins opposed in all of the Co–Co pairs at 4.23 Å and half at 10.04 Å", "energy_meV_per_magnetic_atom": -26}, {"order": "the ground state's order (spins opposed in all of the Co–Co pairs at 4.23 Å and none at 10.04 Å)", "energy_meV_per_magnetic_atom": -17.1}, {"order": "spins opposed in all of the Co–Co pairs at 4.23 Å and all at 10.04 Å", "energy_meV_per_magnetic_atom": -9.8}, {"order": "spins opposed in none of the Co–Co pairs at 4.23 Å and all at 10.04 Å", "energy_meV_per_magnetic_atom": -3.4}, {"order": "parallel spins", "energy_meV_per_magnetic_atom": 0}]}, "ground_state": {"method": "r²SCAN", "program": "dft", "energy_above_hull_meV_per_atom": 42}, "notes_on_the_results": {"notes": ["By their coarse meshes of k-points, the list's energies can be several meV off.", "Spins are opposed in all of the Co–Co pairs at 4.23 Å and in none at 5.98 Å. The spins form alternating (110) layers, 3.0 Å apart.", "This is the lowest state found from eight collinear starts. The list's distances and energies, per Co, are from rougher runs with fewer k-points, on the structure relaxed from parallel spins. With the two compared states relaxed and with the full k-points, this state lies 14.5 meV per Co below parallel spins. The order that is lowest in the list ends 1.5 meV per Co above this one. The list leaves out further states, from +13.6 up."]}}